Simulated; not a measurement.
{"formula": "Ba2CdB6O12", "space_group": "R-3", "property": "band gap", "method": {"name": "HSE06, without phonons or spin–orbit coupling, but for the values that name the coupling", "program": "dft"}, "notes": ["Coordinates of k are in the reciprocal axes of the conventional cell."], "structure": {"cell": {"a": 7.161, "c": 17.268}, "sites": [["Ba", "6c", 0, 0, 0.2092], ["Cd", "3a", 0, 0, 0], ["B", "18f", 0.0478, 0.2187, 0.5861], ["O", "18f", 0.0008, 0.2488, 0.9141], ["O", "18f", 0.0455, 0.211, 0.4119]], "relaxed_in": "r²SCAN", "starting_structure": "a calculated one from the Materials Project"}, "values": {"band_gap_eV": 6.26, "gap_type": "indirect", "valence_top_at": "zone-boundary point k = (0, 0.5, 1)", "conduction_bottom_at": "Γ", "least_direct_gap_eV": 6.73, "least_direct_gap_at": "Γ", "band_gap_with_spin_orbit_eV": 6.26}, "measured": ["Measured: band gap 4.59 eV (powder, UV-vis-NIR diffuse reflectance)."], "ground_state": {"method": "r²SCAN", "program": "dft", "energy_above_hull_meV_per_atom": 0, "band_gap_eV": 5.14, "magnetic_order": "none"}, "notes_on_the_results": {"notes": ["Spin–orbit coupling doesn't change the gap in r²SCAN on this structure, and so is taken not to change HSE06's."], "on_the_method": {"known_error": "In our tests on 19 crystals other than halides to which it gave over 6 eV, HSE06 missed the measured gap, mostly an edge of absorption, by 0.65 eV on average, and was usually too narrow."}}, "run_times": {"this_property": ["HSE06 single point with band energies (21 atoms, 3×3×3 k-mesh, bands at 3 k-points): 20 s on 16 vCPUs (AMD EPYC).", "r²SCAN+SOC single point with band energies (21 atoms, 50 k-points, with a search for the band edges over many further k-points): 11 s on 16 vCPUs (AMD EPYC).", "Together these used 8.3 vCPU-minutes.", "Of these, the runs added for a study of the band edges with spin–orbit coupling (methods run: r²SCAN+SOC) used 2.9 vCPU-minutes.", "A calculation may also rest on runs that weren't added for it."]}}